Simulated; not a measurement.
{"formula": "Sr2BiAlO6", "space_group": "Fm-3m", "property": "orbital make-up of the electronic states", "method": {"name": "r²SCAN, with Löwdin's projections of the states", "program": "our DFT code", "known_error": "In our tests on 61 crystals, our DFT code and VASP agreed within 0.05 eV on a centre and 1 point on a share nine times in ten, but another choice of orbitals often changes a share by 10 to 60% of itself, and typically moves a centre by 0.1 eV, or by 0.3 for an early metal's d and 0.7 for a metal's p."}, "notes": ["Our DFT code projects the states on free atoms' orbitals, made orthogonal by Löwdin's method, and our own script averages over energy, so counts and shares are approximate.", "A shell's centre is the mean energy of the middle 80% of its filled states, over all its element's atoms, and its marks are the means around their 10% and 90% points. Its count includes its share of the bonds, so a formally empty shell has one too.", "What a shell has below the lowest energy that is counted, as in the 2s bands of N, O and F, is left out, so its count can be short.", "Energies are from the valence-band top, and states are counted down to −12 eV, or −17 for Bi 6s. A shell may have gaps between its marks, so its centre is a mean and needn't be a level. Weight in a distant band can pull a mark far out, and the centre too.", "The shares of the highest filled and the lowest empty state are means over any states that are degenerate with them. Those within 0.3 eV can differ, since a flatter band nearby can outweigh that state.", "The rest of the states lies in shells that aren't named, such as most elements' outer s, or in no orbital, as between the atoms. Most metals' empty p shells aren't projected on, so their neighbours' counts and shares take in part of that weight.", "The empty d shell of Sr is projected on for the shares, and not for the counts.", "The d shell of Sr is wide enough to take in part of the neighbours' states, so its weight in the filled states can be too high.", "These states are calculated without spin–orbit coupling, which would split Bi 6p."], "structure": {"cell": {"a": 7.944}, "sites": [["Sr", "8c", 0.25, 0.25, 0.25], ["Bi", "4a", 0, 0, 0], ["Al", "4b", 0.5, 0.5, 0.5], ["O", "24e", 0.26, 0, 0]], "relaxed_in": "r²SCAN", "starting_structure": "a calculated one from the Materials Project"}, "values": {"filled_shells": {"Bi 6s": {"electrons_per_atom": 0.9, "centre_eV": -9.27, "lower_mark_eV": -9.9, "upper_mark_eV": -8.3}, "Bi 6p": {"electrons_per_atom": 1.1, "centre_eV": -4.64, "lower_mark_eV": -5.9, "upper_mark_eV": -2.3}, "Al 3p": {"electrons_per_atom": 0.7, "centre_eV": -3.91, "lower_mark_eV": -6.6, "upper_mark_eV": -2.2}, "O 2p": {"electrons_per_atom": 5.2, "centre_eV": -2.1, "lower_mark_eV": -5.0, "upper_mark_eV": -0.6}}, "shares_within_0.3_eV_of_the_valence_band_top_percent": {"O 2p": 97, "Sr 4d": 1, "the rest": 1}, "shares_within_0.3_eV_of_the_conduction_band_bottom_percent": {"Bi 6s": 36, "O 2p": 32, "the rest": 31}, "shares_of_the_highest_filled_state_percent": {"O 2p": 99, "the rest": 1}, "shares_of_the_lowest_empty_state_percent": {"Bi 6s": 38, "O 2p": 26, "the rest": 36}}, "ground_state": {"method": "r²SCAN", "program": "our DFT code", "energy_above_hull_meV_per_atom": 36, "magnetic_order": "none"}, "notes_on_the_results": {"notes": ["The remaining notes are on the crystal's structure and ground state.", "At its size, the gap in r²SCAN is typically 20 to 40% too narrow, by our tests, and can be under half the real one."]}, "run_times": {"this_property": ["Our DFT code, r²SCAN single point with density of states, 2 runs (10 atoms, 7×7×7 k-mesh, 12×12×12 k-mesh for the density of states): 4 to 7 s each on 16 vCPUs.", "Of these, the runs added for the analysis of the shells (methods run: r²SCAN) used 64 vCPU-seconds.", "Of these, the runs added for the analysis of the band edges (methods run: r²SCAN) used 1.9 vCPU-minutes.", "A calculation may also rest on runs that weren't added for it."]}}